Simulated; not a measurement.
{"material": "Nb3Ru5B2", "space_group": "P4/mbm (127)", "method": "Plane-wave PAW DFT in our DFT code, on a perfect, fully ordered crystal, which may really be disordered, or stable only at another pressure or temperature. The main method, r²SCAN, relaxed it at 0 K within its space group, and searched its primitive cell for a lower electronic or magnetic state. Its Fermi surface is in r²SCAN, PBEsol, LAK (the meta-GGA of Lebeda, Aschebrock and Kümmel), HSE06 and r²SCAN with spin–orbit coupling, all from that structure and any moments, with no further search. Spin–orbit coupling is left out unless it's named. The interpolated bands were cut into sheets at a row of energies, for a thermal mean at 295 K, and Chambers's formula was summed over the electrons' semiclassical orbits on them, without magnetic breakdown. Except in any section on phonons, the scattering isn't calculated. Every state is assumed to have either the same mean free path λ or the same relaxation time, whose size then cancels from the weak-field Hall coefficient.", "definitions": "The Hall tensor R is that of E = (R B) × J, and is negative for electrons. Its mean is a third of its trace. The Hall density is 1/|eR|, from that mean, and counts the carriers only for a single round pocket. ρλ is the resistivity times an equal path, and its mean is that of the mean conductivity. The Hall mobility is the size of the mean R over the mean resistivity, so in an anisotropic metal it mixes directions. It's left out where the anisotropy is extreme, or puts it above the mobility for every choice of axes. The ballistic conductance is per area of the named plane. x lies along a, y in the plane of a and b, and z at right angles to both.", "tests": "Our tests, as shares of a Hall tensor's largest component (or of 0.5e-10 m³/C, if that is more), for assumed scattering: in the main method, finer meshes and sheets moved about 4,000 metals' tensors at 0 K by a median 0.3%, about one in 100 by over 10%, and the worst by 56%. Our own sum over the triangles stands in for the orbits where the usual sheets failed, where ρλ differs over tenfold between directions, or where the tensors at 0 and 295 K lie very far apart. In PBEsol, VASP with BoltzTraP2 repeated 131 cells of up to 8 atoms within a median 2.5% for equal paths and 5% for equal times, though a tenth were over about 20% off, and the worst 73%. The finer settings moved the mean transverse magnetoresistance at 100 T nm by a median 0.3% of itself and up to 20%, where it's over 0.001%. HSE06's k-mesh is twice as coarse as the others', and neither it nor the phonons' meshes were tested.", "lab_check": "Our Hall coefficients missed their lab check, which was fixed beforehand for equal paths. In 15 nonmagnetic compounds at room temperature, two of them silicides and none an aluminide, the main method's differed from the measured ones by a median 59%, with one sign wrong, and 5 of 14 elements' signs were wrong too. For equal times the compounds' differed by 57%, with no sign wrong. With the phonons' own scattering they differed by 39%, with no sign wrong, in the 14 that gave a value. Most of the measurements are of films or were read off figures, and three doubtful ones were left out. Other studies of three of our worst misses, which we looked for only afterwards, differ from those used by up to tenfold and lie nearer to ours, so these figures may overstate our errors up to twofold.", "doubts": ["Some of these results are doubtful; see the notes after them."], "with_the_phonons'_scattering": "Its phonons weren't calculated, so its stability is unchecked too.", "Hall_coefficient_at_295_K_for_assumed_scattering_1e-10_m3_C": {"r²SCAN": {"equal_mean_free_paths": {"field along a": 6.07, "field along c": 72.3, "mean": 28.1}, "equal_relaxation_times": {"field along a": 0.155, "field along c": 51.9, "mean": 17.4}}, "PBEsol": {"equal_mean_free_paths": {"field along a": 6.08, "field along c": 62.3, "mean": 24.8}, "equal_relaxation_times": {"field along a": 0.613, "field along c": 44.5, "mean": 15.2}}, "LAK": {"equal_mean_free_paths": {"field along a": 5.15, "field along c": 87.9, "mean": 32.7}, "equal_relaxation_times": {"field along a": -0.901, "field along c": 62.9, "mean": 20.4}}, "HSE06": {"equal_mean_free_paths": {"field along a": 7.03, "field along c": 102.0, "mean": 38.6}, "equal_relaxation_times": {"field along a": 0.158, "field along c": 81.9, "mean": 27.4}}, "r²SCAN with spin–orbit coupling": {"equal_mean_free_paths": {"field along a": 5.92, "field along c": 74.0, "mean": 28.6}, "equal_relaxation_times": {"field along a": 0.092, "field along c": 53.6, "mean": 17.9}}}, "its_mean_for_equal_paths": {"sign": "All 5 methods with a value have it positive, though they share that assumption.", "range_across_methods_1e-10_m3_C": 13.8, "as_percent_of_their_mean_size": 45.0}, "from_that_mean": {"r²SCAN": {"sign": "as of holes", "Hall_density_1e22_per_cm3": 0.222, "Hall_density_per_atom": 0.0294}, "PBEsol": {"sign": "as of holes", "Hall_density_1e22_per_cm3": 0.251, "Hall_density_per_atom": 0.0334}, "LAK": {"sign": "as of holes", "Hall_density_1e22_per_cm3": 0.191, "Hall_density_per_atom": 0.0253}, "HSE06": {"sign": "as of holes", "Hall_density_1e22_per_cm3": 0.162, "Hall_density_per_atom": 0.0214}, "r²SCAN with spin–orbit coupling": {"sign": "as of holes", "Hall_density_1e22_per_cm3": 0.218, "Hall_density_per_atom": 0.029}}, "by_band_in_r²SCAN_for_equal_paths": {"about": "The bands near the Fermi level, upwards in energy, but for those with next to no part. Two that a screw axis sticks together on a face of the zone count as one.", "bands": [{"percent_of_the_conductivity": 23.2, "part_of_the_mean_Hall_coefficient_1e-10_m3_C": 26.5}, {"percent_of_the_conductivity": 37.0, "part_of_the_mean_Hall_coefficient_1e-10_m3_C": 0.007}, {"percent_of_the_conductivity": 39.7, "part_of_the_mean_Hall_coefficient_1e-10_m3_C": 1.66}, {"percent_of_the_conductivity": 0.0, "part_of_the_mean_Hall_coefficient_1e-10_m3_C": -0.032}]}, "magnetoresistance": {"about": "The rise of the resistivity in a field, in % and to no finer than 0.001, for equal paths. It depends only on the field times the path. A mean is over fields and currents along x, y and z. These values have no lab check.", "transverse_mean": {"r²SCAN": {"100 T nm": 0.51, "1000 T nm": 29.0}, "PBEsol": {"100 T nm": 0.57, "1000 T nm": 30.0}, "LAK": {"100 T nm": 0.52, "1000 T nm": 29.0}, "HSE06": {"100 T nm": 0.5, "1000 T nm": 31.0}, "r²SCAN with spin–orbit coupling": {"100 T nm": 2.0, "1000 T nm": 41.0}}, "longitudinal_mean": {"r²SCAN": {"100 T nm": 0.28, "1000 T nm": 13.0}, "PBEsol": {"100 T nm": 0.36, "1000 T nm": 15.0}, "LAK": {"100 T nm": 0.28, "1000 T nm": 13.0}, "HSE06": {"100 T nm": 0.23, "1000 T nm": 11.0}, "r²SCAN with spin–orbit coupling": {"100 T nm": 0.25, "1000 T nm": 5.2}}, "in_r²SCAN_at_100_T_nm": {"field along x": {"current along x": 0.42, "current along y": 0.83, "current along z": 0.082}, "field along y": {"current along x": 0.83, "current along y": 0.42, "current along z": 0.082}, "field along z": {"current along x": 0.6, "current along y": 0.6, "current along z": 0.005}}}, "Fermi_surface": {"r²SCAN": {"rho_lambda_1e-16_ohm_m2": {"along a": 88.0, "along c": 13.9, "mean": 31.7}, "mean_speed_1e5_m_s": 4.77, "ballistic_conductance_1e15_S_m2": {"(001)": 0.387, "(100)": 0.105, "(110)": 0.104, "(101)": 0.375, "(111)": 0.363}}, "PBEsol": {"rho_lambda_1e-16_ohm_m2": {"along a": 82.5, "along c": 13.6, "mean": 30.7}, "mean_speed_1e5_m_s": 4.46, "ballistic_conductance_1e15_S_m2": {"(001)": 0.397, "(100)": 0.11, "(110)": 0.109, "(101)": 0.384, "(111)": 0.371}}, "LAK": {"rho_lambda_1e-16_ohm_m2": {"along a": 101.0, "along c": 14.3, "mean": 33.5}, "mean_speed_1e5_m_s": 4.94, "ballistic_conductance_1e15_S_m2": {"(001)": 0.375, "(100)": 0.0937, "(110)": 0.095, "(101)": 0.362, "(111)": 0.35}}, "HSE06": {"rho_lambda_1e-16_ohm_m2": {"along a": 115.0, "along c": 14.0, "mean": 33.8}, "mean_speed_1e5_m_s": 5.91, "ballistic_conductance_1e15_S_m2": {"(001)": 0.378, "(100)": 0.0857, "(110)": 0.087, "(101)": 0.365, "(111)": 0.352}}, "r²SCAN with spin–orbit coupling": {"rho_lambda_1e-16_ohm_m2": {"along a": 89.4, "along c": 13.9, "mean": 31.9}, "mean_speed_1e5_m_s": 4.75, "ballistic_conductance_1e15_S_m2": {"(001)": 0.386, "(100)": 0.102, "(110)": 0.102, "(101)": 0.373, "(111)": 0.362}}}, "at_0_K": {"Hall_coefficient_1e-10_m3_C": {"r²SCAN": {"equal_mean_free_paths": {"field along a": 6.83, "field along c": 74.2, "mean": 29.3}, "equal_relaxation_times": {"field along a": 0.266, "field along c": 55.0, "mean": 18.5}}}, "largest_change_of_a_component_with_finer_meshes_and_sheets_in_r²SCAN": {"equal_mean_free_paths": {"1e-10_m3_C": 0.47, "percent_of_the_largest_component": 0.6}, "equal_relaxation_times": {"1e-10_m3_C": 0.24, "percent_of_the_largest_component": 0.4}}}, "copper_calculated_likewise": {"Hall_coefficient_at_295_K_1e-10_m3_C": {"with_the_phonons'_scattering": {"r²SCAN": -0.399, "PBEsol": -0.389, "RPBE": -0.477}, "equal_mean_free_paths": {"r²SCAN": -0.357, "PBEsol": -0.358, "LAK": -0.35, "HSE06": -0.375}, "equal_relaxation_times": {"r²SCAN": -0.452, "PBEsol": -0.453, "LAK": -0.444, "HSE06": -0.472}}, "transverse_magnetoresistance_at_100_T_nm_percent": {"r²SCAN": 0.027, "PBEsol": 0.027, "LAK": 0.027, "HSE06": 0.028}}, "structure_in_r²SCAN": {"conventional_cell": {"lengths_A": [9.4071, 9.4071, 2.9996], "angles_deg": [90.0, 90.0, 90.0]}, "primitive_vectors_A": [[9.4071, 0.0, 0.0], [0.0, 9.4071, 0.0], [0.0, 0.0, 2.9996]], "fractional_sites": [["Nb", 0.0, 0.0, 0.0], ["Nb", 0.5, 0.5, 0.0], ["Nb", 0.1762, 0.6762, 0.0], ["Nb", 0.8238, 0.3238, 0.0], ["Nb", 0.3238, 0.1762, 0.0], ["Nb", 0.6762, 0.8238, 0.0], ["Ru", 0.0, 0.5, 0.5], ["Ru", 0.5, 0.0, 0.5], ["Ru", 0.0713, 0.2184, 0.5], ["Ru", 0.9287, 0.7816, 0.5], ["Ru", 0.7816, 0.0713, 0.5], ["Ru", 0.2184, 0.9287, 0.5], ["Ru", 0.4287, 0.7184, 0.5], ["Ru", 0.5713, 0.2816, 0.5], ["Ru", 0.7184, 0.5713, 0.5], ["Ru", 0.2816, 0.4287, 0.5], ["B", 0.3786, 0.8786, 0.0], ["B", 0.6214, 0.1214, 0.0], ["B", 0.1214, 0.3786, 0.0], ["B", 0.8786, 0.6214, 0.0]]}, "notes_on_the_results": {"doubts": ["In HSE06 the program warned of a possible lower state, with a gap or unpaired spins, though true metals can get that warning too. None was searched for.", "In r²SCAN its ρλ differs 6.3-fold between directions, so a polycrystal's Hall coefficient can lie far from this mean."]}, "run_times": ["r²SCAN relaxation of the crystal, with a search for lower electronic states, in our DFT code (20 atoms): 330 s on 32 vCPUs (Intel Xeon).", "r²SCAN Fermi sheets at 295 K, with their orbits in a magnetic field, in our DFT code (20 atoms): 69 s on 16 vCPUs (AMD EPYC).", "r²SCAN Fermi sheets at 0 K, with their orbits in a magnetic field, in our DFT code, 2 runs (20 atoms): 51 s each on 16 vCPUs (AMD EPYC, Intel Xeon).", "PBEsol Fermi sheets at 295 K, with their orbits in a magnetic field, in our DFT code (20 atoms): 57 s on 16 vCPUs (AMD EPYC).", "LAK Fermi sheets at 295 K, with their orbits in a magnetic field, in our DFT code (20 atoms): 93 s on 16 vCPUs (Intel Xeon).", "HSE06 Fermi sheets at 295 K, with their orbits in a magnetic field, in our DFT code (20 atoms): 538 s on 16 vCPUs (Intel Xeon).", "r²SCAN with spin–orbit coupling Fermi sheets at 295 K, with their orbits in a magnetic field, in our DFT code (20 atoms): 430 s on 16 vCPUs (Intel Xeon)."]}